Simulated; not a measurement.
{"formula": "CaB3O3(OH)5·4H2O", "space_group": "P2_1/c", "property": "relaxed structure and ground state", "method": {"name": "vdW-DF-cx", "program": "VASP 6.6.1", "in_general": "The crystal is relaxed with density functional theory in VASP, a plane-wave PAW code, using vdW-DF-cx, a nonlocal van der Waals functional, with spin. DFT starts from a learned potential's guess (PET-MAD or PET-OMat) where that lies near the starting structure, and from the starting structure too where the guess goes far. A few collinear magnetic orders are tried wherever a moment survives, and the relaxation keeps the starting symmetry unless such an order lowers it. All this is at 0 K, for perfectly ordered crystals, without zero-point energy, spin–orbit coupling or a Hubbard U. VASP gives the energies, forces and stresses, and our own optimiser moves the atoms and the cell, with the stress corrected for the finite cutoff."}, "caution": "Some of these results are doubtful; see the notes after them.", "values": {"volume_Å3_per_atom": 8.18, "density_g_per_cm3": 1.94, "formation_energy_eV_per_atom": -1.586, "band_gap_eV": 5.57, "least_direct_gap_eV": 5.57, "magnetic_order": "none"}, "structure": {"cell": {"a": 8.208, "b": 11.526, "c": 10.909, "beta": 113.16}, "sites": [["Ca", "4e", 0.1541, 0.138, 0.0201], ["H", "4e", 0.0442, 0.7018, 0.792], ["H", "4e", 0.1835, 0.7187, 0.02], ["H", "4e", 0.1991, 0.0515, 0.4194], ["H", "4e", 0.169, 0.1061, 0.5875], ["H", "4e", 0.2927, 0.099, 0.2898], ["H", "4e", 0.3242, 0.6053, 0.6454], ["H", "4e", 0.3522, 0.5934, 0.8508], ["H", "4e", 0.3564, 0.1472, 0.5892], ["H", "4e", 0.2813, 0.1018, 0.8237], ["H", "4e", 0.3764, 0.728, 0.8384], ["H", "4e", 0.3483, 0.2331, 0.3047], ["H", "4e", 0.4378, 0.6366, 0.1852], ["H", "4e", 0.5182, 0.6092, 0.5735], ["B", "4e", 0.0193, 0.5284, 0.748], ["B", "4e", 0.183, 0.6163, 0.4364], ["B", "4e", 0.2304, 0.5827, 0.225], ["O", "4e", 0.0141, 0.6517, 0.7127], ["O", "4e", 0.0345, 0.5339, 0.3801], ["O", "4e", 0.1073, 0.0059, 0.6862], ["O", "4e", 0.1014, 0.7246, 0.4575], ["O", "4e", 0.1992, 0.4946, 0.8418], ["O", "4e", 0.2237, 0.1543, 0.5382], ["O", "4e", 0.2752, 0.6379, 0.345], ["O", "4e", 0.3116, 0.6093, 0.1391], ["O", "4e", 0.3153, 0.5657, 0.5624], ["O", "4e", 0.3471, 0.1621, 0.2515], ["O", "4e", 0.3608, 0.1454, 0.902], ["O", "4e", 0.4266, 0.6518, 0.8279]], "relaxed_in": "vdW-DF-cx", "starting_structure": "one from the Crystallography Open Database (Clark, Acta Crystallographica, 1959, doi:10.1107/S0365110X59000457), to which we added H by geometry", "before_relaxation": {"space_group": "P2_1/c", "cell": {"a": 8.405, "b": 12.06, "c": 10.63, "beta": 114}, "sites": [["Ca", "4e", 0.16, 0.129, 0.022], ["H", "4e", 0.0565, 0.7186, 0.7778], ["H", "4e", 0.154, 0.7328, 0.0218], ["H", "4e", 0.2016, 0.0012, 0.4505], ["H", "4e", 0.2063, 0.1214, 0.6147], ["H", "4e", 0.2621, 0.113, 0.2819], ["H", "4e", 0.3215, 0.5918, 0.6401], ["H", "4e", 0.3351, 0.6268, 0.8426], ["H", "4e", 0.3404, 0.1774, 0.5594], ["H", "4e", 0.3449, 0.0835, 0.882], ["H", "4e", 0.3817, 0.7485, 0.8033], ["H", "4e", 0.3879, 0.2204, 0.3163], ["H", "4e", 0.4121, 0.5927, 0.134], ["H", "4e", 0.4874, 0.6446, 0.5036], ["B", "4e", 0.024, 0.533, 0.768], ["B", "4e", 0.165, 0.608, 0.427], ["B", "4e", 0.211, 0.578, 0.206], ["O", "4e", 0.01, 0.652, 0.72], ["O", "4e", 0.018, 0.532, 0.361], ["O", "4e", 0.081, 0.01, 0.664], ["O", "4e", 0.088, 0.708, 0.457], ["O", "4e", 0.213, 0.514, 0.863], ["O", "4e", 0.216, 0.166, 0.54], ["O", "4e", 0.248, 0.631, 0.326], ["O", "4e", 0.29, 0.601, 0.123], ["O", "4e", 0.296, 0.56, 0.548], ["O", "4e", 0.356, 0.15, 0.264], ["O", "4e", 0.385, 0.149, 0.943], ["O", "4e", 0.414, 0.669, 0.812]]}}, "notes_on_the_results": {"notes": ["Relaxed CaB₃O₃(OH)₅·4H₂O: space group P2_1/c, 116 atoms in the primitive cell, 8.18 Å³ per atom, 1.94 g/cm³", "Neighbours: Ca has 8 O at 2.37 to 2.65 Å. H1, H2, H4, H6, H9 and H10 have 1 O at 0.99 to 1.00 Å, and face 1 O at 1.77 to 1.96 Å (O–H···O 158 to 176°). H3, H5, H7, H8, H11, H12 and H13 have 1 O at 1.00 to 1.03 Å, and face 1 O at 1.55 to 1.74 Å (O–H···O 164 to 177°). B1 and B2 have 4 O at 1.47 to 1.50 Å. B3 has 3 O (1 at 1.37 and 2 at 1.38 Å). O1, O4 and O9 have 1 H at 0.99 Å, 1 B at 1.47 to 1.50 Å and 1 Ca at 2.37 to 2.65 Å. O2 has 2 B at 1.48 Å (127° apart) and 2 Ca at 2.46 and 2.52 Å. O3 and O7 have 2 B at 1.37 to 1.50 Å (123° apart). O5 and O8 have 1 H at 1.00 to 1.01 Å and 1 B at 1.38 to 1.48 Å. O6, O10 and O11 have 2 H at 0.99 to 1.03 Å (104 to 106° apart) and 1 Ca at 2.41 to 2.50 Å. O12 has 2 H at 1.00 Å (104° apart). The shortest Ca–Ca distance is 3.98 Å.", "The strongest bonds, judged by their lengths, form separate Ca₂H₂₂B₆O₂₂ and H₂O groups, and the shortest contact between those is H–O at 1.65 Å. That joins two of one kind of part, and not parts of different kinds. Between atoms other than H it is O–O at 2.65 Å.", "DFT ends in this structure from the starting structure. From a learned potential's guess it ends with 84 of the 116 atoms over 0.15 Å from their places here, by up to 1.01 Å for H, in a cell that is strained by up to 4%. That is 16 meV lower for all 116 atoms together, though on another k-mesh.", "Formation energy: −1.586 eV per atom, from fcc Ca (space group Fm-3m), H₂ molecules, α-rhombohedral B (space group R-3m) and O₂ molecules.", "Magnetism: no moments survive from a start with parallel spins.", "Band gap (vdW-DF-cx): 5.57 eV, direct, at Γ."]}, "run_times": {"this_calculation": ["The learned potential PET-MAD, first guess at the structure, which DFT may not use (116 atoms): 77 s on 4 vCPUs (AMD EPYC).", "VASP, vdW-DF-cx single point, 2 runs (116 atoms, 6 k-points, spin-polarised, light settings): 10 to 14 min each on 32 vCPUs (AMD EPYC).", "The learned potential PET-OMat, finite-difference Hessian to precondition DFT's relaxation, 6 runs (116 atoms): 59 to 72 s each on 4 vCPUs (AMD EPYC), summing to 6.5 min.", "VASP, vdW-DF-cx relaxation, 5 runs (116 atoms): from 14 min (4 k-points, 4 steps) to 58 min (24 k-points, 3 steps) on 32 vCPUs, summing to 3.1 h.", "VASP, vdW-DF-cx relaxation, unconverged (116 atoms, 4 k-points, 26 steps): 1.7 h on 32 vCPUs (Intel Xeon).", "VASP, vdW-DF-cx single point with band energies (116 atoms, 12 k-points, bands at 60 k-points): 71 min on 32 vCPUs (AMD EPYC).", "Together these used 204 vCPU-hours."]}}